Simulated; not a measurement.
{"formula": "ZnMnTi2O6", "space_group": "R3", "property": "band gap", "method": {"name": "HSE06, without phonons or spin–orbit coupling", "program": "dft", "known_error": "In our tests on 44 magnetic insulators of 3d metals, HSE06 missed the measured gap, mostly an edge of absorption, by 0.7 eV on average, and was usually too wide."}, "notes": ["Whether the gap is direct is judged in the zone of the magnetic cell, which is twice as large as the crystal's primitive cell and folds its bands.", "Excitations within a partly filled d shell can absorb light far below this gap.", "The remaining notes are on the crystal's structure and ground state.", "r²SCAN+U can choose the wrong magnetic order, or give one to a crystal that really has none."], "values": {"band_gap_eV": 3.4, "gap_type": "indirect, but nearly direct", "least_direct_gap_eV": 3.43, "sizes_of_the_largest_moments_within_atomic_spheres_μB": {"Mn": 4.17}}, "structure": {"cell": {"a": 5.115, "c": 14.069}, "sites": [["Zn", "3a", 0, 0, 0], ["Mn", "3a", 0, 0, 0.2786], ["Ti", "3a", 0, 0, 0.4914], ["Ti", "3a", 0, 0, 0.7855], ["O", "9b", 0.0153, 0.6481, 0.0602], ["O", "9b", 0.0479, 0.3501, 0.5499]], "relaxed_in": "r²SCAN+U (U = 1.7 eV on Mn and 1.4 eV on Ti)", "starting_structure": "a calculated one from the Materials Project"}, "ground_state": {"method": "r²SCAN+U", "program": "dft", "energy_above_hull_meV_per_atom": 9, "band_gap_eV": 2.46, "magnetic_order": "antiferromagnetic"}, "run_times": {"this_property": ["HSE06 single point with band energies (20 atoms, 32 k-points, bands at 4 k-points, spin-polarised): 73 s on 16 vCPUs (AMD EPYC)."]}}